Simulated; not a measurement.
{"property": "capture of carriers at a defect's level", "host": "crystalline InGaZnO₄, with Ga and Zn ordered in rows", "formula": "InGaZnO4", "space_group": "P2/m", "defect": "Sn on a site of Ga next to a vacancy of In", "symbol": "Sn_Ga–v_In", "level": "(0/-1)", "lies_on": "site 2 of In's 2 kinds (6 O at a mean 2.19 Å in the crystal)", "series": ["Capture at the levels of Sn_Ga–v_In in crystalline InGaZnO₄, with Ga and Zn ordered in rows", "Capture at the (0/-1) level of Sn_Ga in crystalline InGaZnO₄, with Ga and Zn ordered in rows, alone and with a neighbouring defect", "Capture at the (0/-1) level of v_In in crystalline InGaZnO₄, with Ga and Zn ordered in rows, alone and with a neighbouring defect"], "method": "Every value is calculated by DFT, and not measured, in our plane-wave PAW DFT code. Each is under its method's name: the screened hybrid HSE06; DD-r²SCAN, which is r²SCAN with a share of 1/ε∞ = 0.247 of unscreened exact exchange; the middle-range hybrid HISS; or plain r²SCAN, whose gap is too narrow. The cell has 168 sites, on r²SCAN's lattice, with one mean-value k-point and smooth cutoffs centred on 510 eV (HSE06 and HISS) and 540 eV (DD-r²SCAN and r²SCAN). Each charge's start came from a search of many sites, shapes and spins in r²SCAN and HSE06, on an earlier build. HSE06 relaxed those starts. To find two states that a downhill path joins, one charge's structure is then given the other charge and relaxed. Each method relaxed both states at those spins, and followed each along the line through the minima, with closed shells kept unpolarised. Lower electronic states were searched for at both minima's structures, and not at the other points. The points take a looser SCF tolerance than the default, which moved a test's energy by under 0.2 meV. Where the carrier leaves its orbital on the defect, the difference of the two curves is extended as a straight line. Levels have Kumagai and Oba's correction (Phys. Rev. B 89, 195205), and count from that method's own band edges. The ions beyond the cell are added, as a second vibration that a point charge displaces, to the relaxation energies, Huang–Rhys factors, light, barriers and cross-sections. Cross-sections follow Alkauskas, Yan and Van de Walle (Phys. Rev. B 90, 075202), on each method's anharmonic curves. All take HSE06's electron–phonon coupling with the bands within 26 meV of the edge, uncorrected for the cell's charge, and a point charge's Sommerfeld factor at HSE06's harmonic mean mass. That analysis is by our own code. There is no spin–orbit coupling, dispersion term, vibrational entropy or narrowing of the gap by vibrations.", "lab_check": {"result": "This kind missed most of the marks that were set before it was compared with measurements. Only its levels passed. The figures are HSE06's, mostly for Si, Ge and GaN, and no gate oxide or silicon nitride was checked.", "levels": "Passed in HSE06 and DD-r²SCAN, and missed in the other two. 55 of 57 were found, and missed by 0.13 eV on average (10% of the gap), and by up to 0.67. DD-r²SCAN's missed by 0.13, HISS's by 0.18 and r²SCAN's by 0.28. Differences within a host missed by 0.14 eV, which is 90% of their mean size, though those over 0.2 eV had the right sign in 93% of pairs. The only three in oxides (Ga₂O₃ and ZnO) were all about 0.4 eV too shallow (34 to 71% of their depth). HSE06's gaps of GaN and AlN are 8% too narrow, and the other hybrids' 5 to 16% too wide. Oxides' gaps may be further off.", "relaxation_energies": "Missed. 20 were too large by 0.17 eV on average (53% of the measured mean), as an offset and not a factor, and the other hybrids' were larger still. In GaN about 0.07 eV of that comes from how the measured ones are defined. Changes within a host were good to 28%, and those over 0.1 eV had the right sign in 96% of pairs. Ten phonon energies were 37% too low, largely as they leave out the ions beyond the cell.", "light": "Missed. All 16 energies were too low, by 0.45 eV on average (17%; DD-r²SCAN's missed by 12% and HISS's by 11%) and by up to 1.3 in ZnO, though changes over 0.2 eV within a host all had the right sign. Ten widths in GaN were within 11% on average, but their order was unreliable.", "cross_sections": "Missed badly. 30 of 44 got a value. The 16 that release under three times their relaxation energy were off by a median factor of 10, and by up to 10⁵. The other 14 were off by a median factor of about 6,000, and by up to 10¹⁰ or more, nearly all too low, as were all 7 at attractive centres.", "barriers": "Missed. The cross-sections' own had a value for only 11, which missed by 0.02 eV on average, or as much as their size. Of the 16 classical barriers on the curves, 8 were under 0.1 eV, and the rest were 0.12 to 2.3 eV. So a high barrier or a small cross-section here doesn't show that the real capture is slow."}, "known_error": "A random sample, of 69 levels of 25 defects, was repeated in HSE06 in a cell about twice as large, at one k-point. In gaps over 2 eV the levels moved by 0.3% of the gap on average, the relaxation energies by 1.5% of their mean and the barriers by 5% of theirs. In narrower gaps those were 1.3%, 7% and 27%, the last mostly in a few cases. Cross-sections typically moved under twofold, but at worst by over 10⁵ (in Ge). By the later, fuller set of those repeats, about one in nine distances between the minima, and one in seven Huang–Rhys factors, moved by 10% or more. Searching 26 crossings in all coordinates changed their barriers by about 20% of their mean, and lowered 5 by over 0.1 eV. In a small cell, VASP's HSE06 repeated 172 sums of the two relaxation energies to 0.3% of their mean in the wider gaps, and to 0.5% in the narrower. In one more it ended in another electronic state, and was 55% higher. A barrier that rests on an extended curve is rough. Searching 61 defects again, with three times the random moves, found a lower state at 7 of their 183 stable charges (4%).", "definitions": "Q is the mass-weighted distance along the straight line from the higher charge's minimum (x = 0) to the lower's (x = 1). A charge's relaxation energy is its energy at the other's structure above its own minimum. Its phonon energy is from the cell's curvature along Q about that minimum, and its Huang–Rhys factor counts the phonons in its relaxation. A barrier on the curves is the least classical energy at which the two states meet, with the carrier at its band's edge. Tunnelling or a crossing off the line can make a real activation energy far lower, and a repulsive centre's field adds to it. Marcus's is (released − λ)²/4λ, for the mean relaxation energy λ, where the two are within twofold. A capture is inverted if it releases more than the final charge's relaxation energy. Light's energies are vertical ones, between the level and that band's edge. They're given where they lie in the gap and both charges keep the carrier on the defect, and don't show that it glows. A width is at half height, for a Gaussian. It takes one vibration along the line for all those in the cell, and so is narrower than they would give wherever soft and stiff ones both take part. A cross-section is for direct capture by many phonons alone, into one final structure, and is the coefficient over √(3kT/m), with the density-of-states mass. It leaves out capture through excited or hydrogen-like states, other vibrations, Auger capture and light, so a real one can be far larger. The carrier is taken to be in its band, though many oxides trap holes by themselves. A host's atom between the sites, with an empty site beside it, has sometimes just swung aside by about 1 Å, with its bonds whole. A small v is a vacancy.", "notes_with_values_in_HSE06_unless_they_name_another_method": ["Some of these results are doubtful; see the notes after them."], "band_gap_eV": {"HSE06": 3.02, "DD-r²SCAN": 4.08, "HISS": 4.04, "r²SCAN": 1.79}, "level_above_valence_band_eV": {"HSE06": 1.03, "DD-r²SCAN": 1.71, "HISS": 1.61, "r²SCAN": 0.21}, "distance_between_the_minima_u½Å": {"HSE06": 2.99, "DD-r²SCAN": 3.09, "HISS": 3.17, "r²SCAN": 1.4}, "longest_move_of_an_atom_Å": {"HSE06": 0.19, "DD-r²SCAN": 0.2, "HISS": 0.21, "r²SCAN": 0.08}, "part_of_each_relaxation_energy_from_ions_beyond_the_cell_eV": 0.26, "states": [{"charge": 0, "net_spin_μB": 2, "structure_in_HSE06": "One Sn lies on a 5-fold site of Ga, with 5 O at 1.95 to 2.14 Å. A 6-fold site of In is empty, 3.60 Å from the Sn.", "relaxation_is_a_rough_one_from_an_extended_curve_in": "r²SCAN", "relaxation_energy_eV": {"HSE06": 0.97, "DD-r²SCAN": 1.17, "HISS": 1.27, "r²SCAN": 0.35}, "phonon_energy_meV": {"HSE06": 27, "DD-r²SCAN": 27, "HISS": 28, "r²SCAN": 22}, "Huang_Rhys_factor": {"HSE06": 30.0, "DD-r²SCAN": 37.0, "HISS": 40.0, "r²SCAN": 7.8}}, {"charge": -1, "net_spin_μB": 1, "structure_in_HSE06": "One Sn lies on a 5-fold site of Ga, with 5 O at 1.95 to 2.14 Å. A 6-fold site of In is empty, 3.58 Å from the Sn.", "relaxation_energy_eV": {"HSE06": 1.18, "DD-r²SCAN": 1.29, "HISS": 1.37, "r²SCAN": 0.41}, "phonon_energy_meV": {"HSE06": 32, "DD-r²SCAN": 32, "HISS": 33, "r²SCAN": 24}, "Huang_Rhys_factor": {"HSE06": 33.0, "DD-r²SCAN": 36.0, "HISS": 38.0, "r²SCAN": 9.8}}], "electron_capture": {"reaction": "Sn_Ga–v_In(0) + e⁻ → Sn_Ga–v_In(-1)", "centre": "neutral", "energy_released_eV": {"HSE06": 1.99, "DD-r²SCAN": 2.37, "HISS": 2.43, "r²SCAN": 1.58}, "barrier_rests_on_an_extended_curve_in": "HSE06, DD-r²SCAN, HISS and r²SCAN", "Marcus's_barrier_eV": {"HSE06": 0.19, "DD-r²SCAN": 0.26, "HISS": 0.23, "r²SCAN": 0.94}, "emitted_light_eV": {"HSE06": 0.81, "DD-r²SCAN": 1.08, "HISS": 1.06, "r²SCAN": 1.17}, "its_width_at_0_K_eV": {"DD-r²SCAN": 0.52, "HISS": 0.53, "r²SCAN": 0.35}, "absorbed_light_that_frees_the_carrier_eV": {"HSE06": 2.96, "DD-r²SCAN": 3.55, "HISS": 3.7}, "doubts_on_the_cross_section": "The coupling was taken at a minimum beyond the stretch over which the curves follow one orbital, so it may be another orbital's.", "direct_multiphonon_cross_section_at_300_K_cm²": {"HSE06": 1.4e-17, "DD-r²SCAN": 9.7e-19, "HISS": 1.4e-18, "r²SCAN": 1.1e-22}, "its_range_among_the_hybrids_in_decades": 1.2, "in_HSE06": {"coupling_eV_per_u½Å": 0.0055, "coupling_taken_at": "Sn_Ga–v_In(-1)", "Sommerfeld_factor_at_300_K": 1.0, "coefficient_at_300_K_cm³_per_s": 3.2e-10, "cross_section_cm²": {"150 K": 5.6e-18, "450 K": 2.5e-17}, "its_activation_energy_near_300_K_eV": 0.04}}, "hole_capture": {"reaction": "Sn_Ga–v_In(-1) + h⁺ → Sn_Ga–v_In(0)", "centre": "attractive", "energy_released_eV": {"HSE06": 1.03, "DD-r²SCAN": 1.71, "HISS": 1.61, "r²SCAN": 0.21}, "barrier_rests_on_an_extended_curve_in": "HSE06, DD-r²SCAN, HISS and r²SCAN", "barrier_on_the_curves_eV": {"HSE06": 0.0, "DD-r²SCAN": 0.08, "HISS": 0.03, "r²SCAN": 0.01}, "Marcus's_barrier_eV": {"HSE06": 0.0, "DD-r²SCAN": 0.05, "HISS": 0.02, "r²SCAN": 0.02}, "emitted_light_eV": {"HSE06": 0.05, "DD-r²SCAN": 0.54, "HISS": 0.35}, "absorbed_light_that_frees_the_carrier_eV": {"HSE06": 2.21, "DD-r²SCAN": 3.0, "HISS": 2.98, "r²SCAN": 0.62}, "doubts_on_the_cross_section": "The coupling was taken at a minimum beyond the stretch over which the curves follow one orbital, so it may be another orbital's. A value over 2.1e-14 cm² passes what s-wave scattering allows at 300 K, so it only shows that the capture is very fast.", "direct_multiphonon_cross_section_at_300_K_cm²": {"HSE06": 1.1e-13, "DD-r²SCAN": 1.6e-14, "HISS": 5.7e-14, "r²SCAN": 2.4e-14}, "its_range_among_the_hybrids_in_decades": 0.8, "in_HSE06": {"coupling_eV_per_u½Å": 0.014, "coupling_taken_at": "Sn_Ga–v_In(0)", "Sommerfeld_factor_at_300_K": 18.0, "coefficient_at_300_K_cm³_per_s": 9.3e-07, "cross_section_cm²": {"150 K": 2.6e-13, "450 K": 6.6e-14}, "its_activation_energy_near_300_K_eV": -0.03}}, "agreement_between_methods": {"the_level_lies": {"in the gap's lower half": "HSE06, DD-r²SCAN, HISS and r²SCAN"}, "the_lower_barrier_on_the_curves_is": {"the hole's": "HSE06, DD-r²SCAN, HISS and r²SCAN"}, "the_electron's_capture_is": {"inverted": "HSE06, DD-r²SCAN, HISS and r²SCAN"}, "the_hole's_capture_is": {"inverted": "HSE06, DD-r²SCAN and HISS", "not inverted": "r²SCAN"}, "range_of_λ_among_the_hybrids_as_percent_of_its_mean": 20}, "atoms_in_HSE06": {"orbital_that_takes_the_carrier": "By Löwdin's projections at x = 0.5 and one k-point, which can make like atoms differ, it has 80% on O7 (mostly p), and 2% on the half of the atoms that is furthest from the defect.", "bonds_and_near_distances_that_change_most_Å_from_0_to_-1": ["Zn1–O12 2.194 → 2.394", "In2–O7 2.228 → 2.057", "In1–O7 2.228 → 2.057", "Zn1–O7 2.015 → 1.879", "O8–O9 3.613 → 3.708", "O10–O9 4.861 → 4.938", "Ga1–O11 2.175 → 2.098", "Ga2–O13 2.162 → 2.094", "O8–O1 4.767 → 4.832"], "shortest_distances_between_a_vacancy's_neighbours_Å": ["O–O 3.05 → 3.05 (2.86 in the perfect crystal)", "O–O 3.12 → 3.12 (2.86 in the perfect crystal)", "O–O 3.11 → 3.14 (2.86 in the perfect crystal)", "O–O 3.12 → 3.14 (2.86 in the perfect crystal)", "O–O 3.15 → 3.19 (2.95 in the perfect crystal)", "O–O 3.21 → 3.26 (2.95 in the perfect crystal)"], "columns": "atom | place at x = 0, in Å from the defect's middle | move to x = 1, in Å | moments at x = 0 and 1, in μB | Bader charges likewise", "nearest_atoms": ["Sn1 | 0.01 0.96 -1.53 | -0.01 -0.02 0.01 | 0.00 0.00 | 2.51 2.51", "O1 | 0.02 1.12 0.42 | 0.01 0.01 0.00 | 0.01 0.01 | -1.29 -1.29", "O2 | 1.70 1.93 -1.85 | -0.01 -0.01 0.01 | 0.00 0.00 | -1.32 -1.33", "O3 | 0.06 -1.02 -1.74 | -0.01 -0.02 -0.03 | 0.00 0.00 | -1.32 -1.31", "O4 | -1.70 1.96 -1.77 | 0.01 0.00 0.00 | 0.00 0.00 | -1.33 -1.33", "O5 | 0.04 0.97 -3.67 | 0.00 0.00 0.00 | 0.00 0.00 | -1.33 -1.34", "O6 | 1.79 0.07 2.67 | 0.00 -0.01 0.00 | 0.87 0.87 | -0.73 -0.73", "O7 | -1.82 -2.00 0.39 | -0.04 -0.02 0.05 | 0.87 0.00 | -0.74 -1.29", "O8 | -0.04 -3.06 2.71 | 0.01 -0.05 0.03 | 0.01 0.00 | -1.31 -1.32", "O9 | -1.85 0.07 2.73 | -0.04 0.03 0.03 | 0.01 0.00 | -1.31 -1.32", "O10 | 1.84 -1.99 0.33 | 0.02 0.00 -0.01 | 0.01 0.01 | -1.31 -1.31", "In1 | -1.64 -3.85 1.61 | 0.00 0.10 -0.09 | 0.01 0.00 | 1.98 1.98", "In2 | -3.33 -0.92 1.63 | 0.08 -0.05 -0.09 | 0.01 0.00 | 1.98 1.98", "Zn1 | -1.68 -1.96 -1.62 | -0.04 -0.02 0.18 | 0.02 0.00 | 1.37 1.35", "O11 | -3.38 -1.00 -1.88 | -0.02 0.00 -0.04 | 0.01 0.00 | -1.33 -1.34", "O12 | -1.75 -1.96 -3.81 | -0.01 -0.01 -0.02 | 0.00 0.00 | -1.34 -1.34", "Ga1 | -3.37 -0.98 -4.05 | 0.00 -0.01 0.03 | 0.00 0.00 | 1.99 1.99", "O13 | -1.73 -3.88 -1.88 | 0.00 -0.02 -0.04 | 0.01 0.00 | -1.33 -1.34", "Ga2 | -1.72 -3.87 -4.05 | 0.00 0.01 0.03 | 0.00 0.00 | 1.99 1.99"]}, "curves_in_HSE06": {"columns": "x | Q in u½Å | the cell's energy in eV above its own minimum, of Sn_Ga–v_In(0) | of Sn_Ga–v_In(-1). Brackets mark a point that the curve leaves out, as one charge's electrons are changing their state there or before it, and a dash one that wasn't obtained.", "points": ["-1.90 | -5.66 | 2.610 | –", "-1.39 | -4.14 | 1.399 | –", "-0.90 | -2.68 | 0.593 | –", "-0.43 | -1.27 | 0.136 | (1.112)", "0.00 | 0.00 | 0.000 | (0.923)", "0.25 | 0.75 | 0.048 | 0.552", "0.50 | 1.49 | 0.193 | 0.254", "0.75 | 2.24 | 0.427 | 0.066", "1.00 | 2.99 | (0.711) | 0.000", "1.37 | 4.09 | (1.038) | 0.156", "1.71 | 5.12 | – | 0.621", "2.05 | 6.13 | – | 1.423", "2.39 | 7.13 | – | 2.627"]}, "host_crystal": {"primitive_cell_Å": ["6.6346 0.0248 0.0275", "-1.6479 2.8543 0.0000", "1.6985 0.9806 8.6074"], "supercell_matrix": [[-2, -3, 1], [0, 3, -1], [-1, -3, -1]], "nearest_image_Å": 13.2, "means_over_directions_in_r²SCAN": {"optical_permittivity": 4.05, "static_permittivity": 11.9, "mean_longitudinal_optical_phonon_meV": 70}, "masses_of_one_band_and_valley_in_HSE06": {"electron": {"density_of_states": 0.25, "harmonic_mean": 0.25}, "hole": {"density_of_states": 2.1, "harmonic_mean": 1.7}}}, "notes_on_the_results": {"notes_with_values_in_HSE06_unless_they_name_another_method": ["Sn_Ga–v_In(0) is never the lowest charge (a negative U), by at least 0.13 eV: +1 and -1 are equal at 1.16 eV from the valence band's edge.", "The search for starts, in HSE06 or r²SCAN, met a state well under its own lowest Sn_Ga–v_In(0), at this charge or another, in which the host had rearranged further or another defect had formed. That state wasn't taken as a start.", "The search for starts, in HSE06 or r²SCAN, met a state well under its own lowest Sn_Ga–v_In(-1), at this charge or another, in which the host had rearranged further or another defect had formed. That state wasn't taken as a start.", "In HSE06 the carrier changes its orbital on the defect between the minima. The curves keep to one orbital, so barriers beyond that change are less sure."]}, "run_times": ["HSE06 relaxation and search for lower electronic states in our DFT code, 3 runs (167 atoms): 32 to 47 s each on one H100.", "HSE06 in our DFT code: both charges' relaxations, the points of both curves, and the searches for lower electronic states (167 atoms): 311 s on one H100.", "HSE06 relaxation of the perfect supercell, and band edges in the primitive cell, in our DFT code (168 atoms): 20 s on one H200.", "HSE06 electron–phonon couplings with the band edges in our DFT code (167 atoms): 224 s on one H100.", "DD-r²SCAN in our DFT code: both charges' relaxations, the points of both curves, and the searches for lower electronic states (167 atoms): 390 s on one H100.", "DD-r²SCAN relaxation of the perfect supercell, and band edges in the primitive cell, in our DFT code (168 atoms): 27 s on one H200.", "HISS in our DFT code: both charges' relaxations, the points of both curves, and the searches for lower electronic states (167 atoms): 433 s on one H100.", "HISS relaxation of the perfect supercell, and band edges in the primitive cell, in our DFT code (168 atoms): 41 s on one H200.", "r²SCAN in our DFT code: both charges' relaxations, the points of both curves, and the searches for lower electronic states (167 atoms): 1,588 s on 32 vCPUs (AMD EPYC 9755).", "r²SCAN relaxation of the perfect supercell, and band edges in the primitive cell, in our DFT code (168 atoms): 18 s on 32 vCPUs (AMD EPYC)."]}